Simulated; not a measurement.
{"formula": "V2O3", "space_group": "C2/c", "property": "band gap and magnetic moments under pressure", "method": {"name": "r²SCAN+U (U = 1 eV on V), from cells of slightly less and more volume with the shape and atoms relaxed, at 0 K", "program": "dft", "known_error": "In our tests of r²SCAN on nine mostly stiff crystals without moments, the gap's dE/d ln V was on average 1.0 eV from the measured one and its dE/dP 7 meV per GPa, though a soft crystal's error per GPa can be many times that, and those tests say nothing of a magnet's slopes."}, "notes": ["The remaining notes are on the crystal's structure and ground state.", "In our tests on oxides, the gap in r²SCAN with a U missed measured ones by 0.5 eV on average, and was about as often too wide as too narrow.", "r²SCAN+U can choose the wrong magnetic order, or give one to a crystal that really has none.", "With a U, an order of the d orbitals can distort a crystal far more than it really does."], "caution": "The crystal's structure or ground state is in some doubt; see the notes after the results.", "structure": {"cell": {"a": 8.631, "b": 5.074, "c": 5.545, "beta": 123.34}, "sites": [["V", "8f", 0.0955, 0.2469, 0.0482], ["O", "4e", 0, 0.0696, 0.25], ["O", "8f", 0.1527, 0.4, 0.7579]], "relaxed_in": "r²SCAN+U (U = 1 eV on V)", "starting_structure": "a measured one from the Crystallography Open Database"}, "values": {"gap_slope_with_pressure_meV_per_GPa": -11.9, "gap_slope_with_log_volume_eV": 2.55, "least_direct_gap_slope_with_log_volume_eV": 1.88, "log_moment_slope_with_log_volume": 0.42, "hydrostatic_bulk_modulus_GPa": 215}, "measured": ["Measured on V2O3 (karelianite, corundum type, R-3c): bulk modulus 175 GPa (300 K).", "Measured on V2O3 (R-3c): bulk modulus 175 GPa (powder, X-ray diffraction under hydrostatic compression).", "Measured on V2O3 (karelianite, R-3c): bulk modulus 171 GPa (isothermal, pressure derivative assumed 4, high-pressure XRD)."], "ground_state": {"method": "r²SCAN+U", "program": "dft", "energy_above_hull_meV_per_atom": 0, "band_gap_eV": 0.77, "magnetic_order": "antiferromagnetic", "kind_of_order_is_decided_in_this_method": false}, "notes_on_the_results": {"notes": ["With 2% less and more volume (steps of 0.02 in ln V), and the shape and atoms relaxed, in the same magnetic order, the pressure changes by +4.48 and −4.12 GPa, which is a bulk modulus of 215 GPa. Each 1% of volume changes a by 0.27%, b by 0.42% and c by 0.27%, and the angles too.", "The r²SCAN+U gap changes by −51 meV when squeezed and by +51 meV when stretched, so dE/d ln V is 2.55 eV and dE/dP is −11.9 meV per GPa.", "The least direct gap changes by −37 meV when squeezed and by +38 meV when stretched, so its dE/d ln V is 1.88 eV and its dE/dP is −8.7 meV per GPa.", "The integral of the spin density's size, which is 0.78 μB per atom, changes by −0.84% when squeezed and by +0.82% when stretched, so d ln m/d ln V is 0.42.", "The remaining notes are on the crystal's structure and ground state.", "The crystal's relaxation began in space group R-3c with 10 atoms in the primitive cell, and didn't keep that symmetry.", "The magnetic order is undecided, since the states that were compared may fill their orbitals differently.", "Against the structure on which the magnetic orders were first compared, the lowest one's relaxation strains the crystal by up to 2.5% and shifts atoms by up to 0.07 Å."]}, "run_times": {"this_property": ["r²SCAN+U relaxation in a fixed cell, 7 runs (20 atoms, 200 k-points, spin-polarised): from 33 s (1 step) to 4.4 min (3 steps) on 16 vCPUs, summing to 16 min.", "r²SCAN+U single point with band energies, 3 runs (20 atoms, 200 k-points, spin-polarised): from 53 s (bands at 55 k-points) to 61 s (bands at 70 k-points) on 16 vCPUs (AMD EPYC), summing to 2.9 min.", "Together these used 5.2 vCPU-hours."]}}